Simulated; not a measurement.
{"formula": "InGa7As8", "space_group": "F-43m", "property": "core-level shift in X-ray photoemission", "of": {"line": "Ga 2p", "reference": "gallium, in space group 64"}, "method": {"name": "r²SCAN without spin–orbit coupling, with a core electron taken out of one atom in a supercell of 64 atoms, and the valence electrons relaxed (ΔSCF). Our own script subtracts the reference crystal's result", "program": "VASP 6.6.1, with our DFT code and pydefect 0.10.1 for a charged supercell's images", "known_error": "In our tests on 31 lines of mostly covalent crystals with a gap and no oxygen or halogen, it missed the measured shifts by 0.3 eV on average, usually too high, and by about 0.9 in diamond, AlN and ZnS, while in ionic oxides most shifts were about 1 eV too high."}, "notes": ["The hole leaves the supercell charged. The screening part includes a correction of +0.15 eV for its periodic images, with the electrons' permittivity of 12.0 that our DFT code gives in r²SCAN.", "Counted from the valence band's top, as the known error's measurements of such crystals are too, a shift tells as much of that top as of the atom's charge. Counted from the Fermi level, as most spectra are, the line would lie higher by up to that top's real distance from the conduction band. The top is r²SCAN's, whose error differs between kinds of state, so a small shift between two crystals with unlike tops may be the functional's.", "The sites of Ga are numbered as the structure lists them, and a value without a site is the mean over its atoms.", "A positive shift is a higher binding energy than the reference's. The initial-state part is from the level's depth in the ground state, and the screening part is positive where the hole is screened less well than in the reference. Satellites, vibrations and surfaces are left out.", "The level's depth is from the crystal's own cell, and the screening part from two runs of the supercell with the same settings, with the hole and without. There the hole's atom is a species of its own, and the others may have softer PAW files.", "The reference was calculated at its measured structure."], "values": {"binding_energy_from_the_valence_band_top_eV": 1116.7, "binding_energy_shift_eV": 0.3, "initial_state_part_eV": -0.28, "screening_part_eV": 0.58, "binding_energy_from_the_valence_band_top_by_site_eV": {"Ga1": 1116.73, "Ga2": 1116.7}, "binding_energy_shift_by_site_eV": {"Ga1": 0.33, "Ga2": 0.3}, "initial_state_part_by_site_eV": {"Ga1": -0.26, "Ga2": -0.29}, "screening_part_by_site_eV": {"Ga1": 0.59, "Ga2": 0.58}, "counted_from": "the valence band's top", "reference_counted_from": "the Fermi level"}, "structure": {"cell": {"a": 11.448}, "sites": [["In", "4a", 0, 0, 0], ["Ga", "4b", 0.5, 0.5, 0.5], ["Ga", "24g", 0.0001, 0.25, 0.25], ["As", "16e", 0.1298, 0.1298, 0.1298], ["As", "16e", 0.625, 0.625, 0.625]], "relaxed_in": "r²SCAN", "starting_structure": "an ordered model of a disordered alloy, made by putting other elements into a structure from the Materials Project or the Crystallography Open Database and relaxing it with the learned potential PET-OMat"}, "ground_state": {"method": "r²SCAN", "program": "our DFT code", "energy_above_hull_meV_per_atom": 14, "magnetic_order": "none"}, "notes_on_the_results": {"notes": ["The remaining notes are on the crystal's structure and ground state.", "At its size, the gap in r²SCAN is typically 20 to 40% too narrow, by our tests, and can be under half the real one."]}, "run_times": {"this_property": ["Our DFT code, r²SCAN DFPT permittivity and Born charges with their ground state (16 atoms, 5×5×5 k-mesh, further k-points of its own for the field's response): 63 s on 16 vCPUs (AMD EPYC).", "pydefect, image-charge correction: 2 s on 4 vCPUs (Intel Xeon).", "Its runs, timed or not, include those on its reference."]}}